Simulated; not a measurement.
{"formula": "CoV2O6", "space_group": "C2/m", "property": "surface energy and band edges", "of": {"face": "(0 0 1)", "termination": "O, with V at 0.59 Å beneath it as cut"}, "method": {"name": "r²SCAN+U (U = 2.3 eV on Co and 1 eV on V) on a slab, with HSE06 for the band edges that are marked so", "program": "dft", "known_error": "Magnets with a gap are untested, and on ten faces of other crystals ionisation energies were on average 0.8 eV too low in r²SCAN and 0.4 eV off in HSE06, and up to 1.7 and 1.1 too low. No slab in those tests had a U."}, "notes": ["The slab was started in the crystal's magnetic order, and no other was tried at the face.", "The moments are sizes, for each element's outermost atoms, however deep those lie. Each is within a sphere whose radius is about 0.4 of its atom's shortest bond, so a change in that bond at the face changes the value by that alone.", "The cut breaks 12.5 V–O (2.10 Å) bonds per nm², for the two new faces together.", "In the slab's middle, the orbitals that have a U started from the crystal's own filling. Near its faces they went on from a thinner slab's, which had started from that too. The free atoms were slightly shaken. The outer ions' other fillings weren't searched, and one may lie lower.", "The slab is bare and stoichiometric. A learned potential (PET-OMat) chose its cut and starting positions, from which r²SCAN+U relaxed it, with its middle held. A reconstruction may have been missed.", "The remaining notes are on the crystal's structure and ground state.", "In our tests on oxides, the gap in r²SCAN with a U missed measured ones by 0.5 eV on average, and was about as often too wide as too narrow.", "r²SCAN+U can choose the wrong magnetic order, or give one to a crystal that really has none."], "caution": "Some of these results are doubtful; see the notes after them.", "structure": {"cell": {"a": 9.272, "b": 3.464, "c": 6.698, "beta": 110.87}, "sites": [["Co", "2a", 0, 0, 0], ["V", "4i", 0.1972, 0, 0.6608], ["O", "4i", 0.0408, 0, 0.7284], ["O", "4i", 0.3065, 0, 0.4342], ["O", "4i", 0.35, 0, 0.888]], "relaxed_in": "r²SCAN+U (U = 2.3 eV on Co and 1 eV on V)", "starting_structure": "a calculated one from the Materials Project", "slab": {"atoms": 36, "thickness_A": 25.0, "surface_cell": {"a": 3.46, "b": 4.95, "gamma": 110.5}}}, "values": {"surface_energy_J_per_m2": 0.6, "ionisation_energy_eV": 6.73, "electron_affinity_eV": 4.35, "ionisation_energy_hse06_eV": 7.22, "electron_affinity_hse06_eV": 3.99, "gap_at_face_eV": 2.38, "tensile_surface_stress_averaged_over_directions_N_per_m": 3.8, "outer_atoms_move_out_from_slab_middle_A": {"O": 0.11}, "moment_within_spheres_of_topmost_atoms_μB": {"Co": 2.57}, "their_moment_within_spheres_in_the_crystal_μB": {"Co": 2.57}}, "ground_state": {"method": "r²SCAN+U", "program": "dft", "energy_above_hull_meV_per_atom": 0, "magnetic_order": "antiferromagnetic"}, "notes_on_the_results": {"notes": ["In HSE06 the crystal and the slab may have their open shells in different states, so its band edges are less sure."]}, "run_times": {"this_property": ["The learned potential PET-OMat, first guess at the structure, which DFT may not use (18 atoms): 13 s on 4 vCPUs (AMD EPYC).", "The learned potential PET-OMat, screening and relaxations of candidate slabs, 5 runs: from 10 s (at most 96 atoms) to 9.0 min (at most 200 atoms, 4 faces) on 16 vCPUs, summing to 23 min.", "r²SCAN+U relaxation in a fixed cell, 8 runs (spin-polarised): from 31 s (18 atoms, 20 k-points, cell with vacuum, 6 steps) to 59 min (144 atoms, 4 k-points, cell with vacuum, 22 steps) on 16 vCPUs (AMD EPYC), summing to 73 min.", "r²SCAN+U relaxation in a fixed cell (198 atoms, 4 k-points, spin-polarised, cell with vacuum, 8 steps): 10 min on 32 vCPUs (AMD EPYC).", "r²SCAN+U single point, 4 runs (18 atoms, spin-polarised): from 17 s (72 k-points) to 34 s (12 k-points, cell with vacuum) on 4 vCPUs (AMD EPYC), summing to 88 s.", "r²SCAN+U single point, 9 runs (spin-polarised): from 21 s (18 atoms, 84 k-points) to 7.9 min (198 atoms, 6 k-points, cell with vacuum) on 16 vCPUs, summing to 24 min.", "r²SCAN+U single point with band energies, 3 runs (spin-polarised, cell with vacuum): from 2.0 min (36 atoms, 30 k-points, bands at 53 k-points) to 17 min (198 atoms, 6 k-points, bands at 14 k-points) on 16 vCPUs (AMD EPYC), summing to 24 min.", "r²SCAN+U single point with band energies (18 atoms, 54 k-points, bands at 1 k-point, spin-polarised): 27 s on 4 vCPUs (AMD EPYC).", "HSE06 single point with band energies (18 atoms, 54 k-points, bands at 7 k-points, spin-polarised): 48 s on 16 vCPUs (AMD EPYC).", "HSE06 single point, 2 runs (spin-polarised, cell with vacuum): 15 min (18 atoms, 12 k-points) and 2.9 h (54 atoms, 4 k-points) on 16 vCPUs (AMD EPYC).", "HSE06 single point (144 atoms, 2 k-points, spin-polarised, cell with vacuum): 6.5 h on 32 vCPUs (AMD EPYC).", "HSE06 single point, with its SCF unconverged (144 atoms, 2 k-points, spin-polarised, cell with vacuum): 75 min on 32 vCPUs (Intel Xeon).", "Together these used 343 vCPU-hours.", "These runs were for 3 cuts of its faces together."]}}